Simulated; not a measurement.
{"formula": "Ag3PS4", "space_group": "Pmn2_1", "property": "thermal expansion", "method": {"name": "the quasi-harmonic approximation to first order (Grüneisen's relation), by finite displacements in r²SCAN", "program": "The DFT code for the forces and stresses, with our own scripts for the phonons and their sums", "known_error": "In our test of r²SCAN on 31 insulators without moments, mostly simple and all bonded in three dimensions, which left out unsettled results, the mean coefficient near 300 K was typically 9% from the measured one, and nine in ten were within 20%."}, "notes": ["Wavevectors q are in the reciprocal axes of the conventional cell.", "The remaining notes are on the crystal's structure and ground state.", "r²SCAN puts Cu's and Ag's filled d levels too high, so such a compound's gap is typically 0.6 to 1.1 eV too narrow, and can close."], "caution": "Some of these results are doubtful; see the notes after them.", "structure": {"cell": {"a": 7.64, "b": 6.902, "c": 6.518}, "sites": [["Ag", "2a", 0, 0.1469, 0], ["Ag", "4b", 0.2245, 0.3006, 0.4476], ["P", "2a", 0, 0.806, 0.4711], ["S", "2a", 0, 0.0776, 0.6022], ["S", "2a", 0, 0.8084, 0.157], ["S", "4b", 0.2202, 0.6577, 0.5694]], "relaxed_in": "r²SCAN", "starting_structure": "a measured one from the Crystallography Open Database"}, "values": {"mean_linear_expansion_at_300_K_1e-6_per_K": null}, "ground_state": {"method": "r²SCAN", "program": "dft", "energy_above_hull_meV_per_atom": 0, "magnetic_order": "none"}, "notes_on_the_results": {"notes": ["The expansion isn't settled, since its modes vary too much over the zone: a set of wavevectors and a finer one give mean linear coefficients of 7.8 and −183 × 10⁻⁶/K, and differ by up to 1064.2 along an axis. Also, at the wavevectors that were sampled some modes change so steeply with strain that by 300 K the terms which this first-order theory leaves out are large. The mode most at fault lies at 6 cm⁻¹, with 88% of its kinetic energy on Ag, and has a Grüneisen parameter of −169.5. Taken at face value it gives a mean linear coefficient of −183 × 10⁻⁶/K. The numbers that follow may be far off, and aren't counted as results. The phonons are frozen waves at 4 special wavevectors, in supercells of up to 32 atoms, with the crystal pulled and pushed by up to 0.8%. As a check, a set that samples the zone more coarsely (one special wavevector, in a supercell of 32 atoms) gives a mean coefficient of 7.8 × 10⁻⁶/K and a mean Grüneisen parameter of 0.49, both at 300 K. Along an axis the two sets' coefficients differ by up to 1064.2 × 10⁻⁶/K. Both sets were chosen by the learned potentials PET-OMAD and PET-MAD, which give −3.8 and 19.6 × 10⁻⁶/K for the mean coefficient at 300 K, on structures that the potentials relaxed and DFT didn't.", "At 300 K the mean linear coefficient is −183 × 10⁻⁶/K: −153 along a, 668 along b and −1066 along c. The mean coefficient is −185 at 200 K. By 400 K its length along an axis has changed by over 1.7%, beyond which this first-order theory isn't trusted. At face value, and if the crystal stays solid, it gives −183 at 400 K, −183 at 500 K, −182 at 700 K, −182 at 1000 K, −182 at 1300 K and an average of −183 from 300 to 1000 K, which isn't counted as a result. The modes and the stiffness are kept as at 0 K, so above 300 K a real crystal's coefficient usually rises further than these do. At 100 K these wavevectors give −188, which may be far off, since they stand poorly for the lowest modes.", "At 300 K the coefficient is the mean Grüneisen parameter, −10.71, times the heat capacity, 1.73 J/(K cm³), over three times the bulk modulus, 33.6 GPa by Reuss's bound, all at the volume that zero-point motion gives at 0 K. The first two multiply to the thermal pressure coefficient, by which the pressure rises at fixed volume: −18.50 MPa/K. The full quasi-harmonic approximation, which lets the crystal soften as it swells, runs away by 300 K. Here the full approximation takes each frequency as a straight line in the strain. In our test on seven cubic crystals, a fifth to a third of its rise over the first-order value came from that simplification.", "The lowest third of the modes, at 45 cm⁻¹ on average and with 89% of their kinetic energy on Ag, have a Grüneisen parameter of −30.29, and add −191 × 10⁻⁶/K to the mean coefficient. For the middle third (171 cm⁻¹, 69% on S) those are 0.80 and 4.8, and for the highest (377 cm⁻¹, 71% on S) 0.65 and 3.2. In the coarser set of wavevectors the parameters differ from these by up to 30.46, and the frequencies by up to 4%.", "Modes with a negative Grüneisen parameter, which stiffen as the crystal swells, take 199 × 10⁻⁶/K from the mean coefficient, which is more than the rest adds. They lie at 3 cm⁻¹ on average, with 87% of their kinetic energy on Ag.", "If the cell were held, the thermal pressure would grow by −4.51 along a, −4.21 along b and −19.28 along c, in MPa/K. The compliances that turn that into strain, at the volume of 0 K, are S₁₁ = 26.7, S₂₂ = 47.3, S₃₃ = 62.8, S₁₂ = −18.7, S₁₃ = 5.76 and S₂₃ = −40.6 per TPa.", "Zero-point motion changes the static crystal's volume by +0.48%, and warming to 300 K by a further −15.42%, which makes 18.26 Å³ per atom. The bulk modulus, 32.0 GPa in the static crystal, changes far more steeply with that than a crystal's usually does. So it isn't given when warm, and the coefficients, which are divided by it, are less sure. The heat capacity at 300 K is 22.4 J/(K·mol of atoms) at constant volume, and 62.1 at constant pressure.", "The calculated modes' frequencies follow, in cm⁻¹ at the volume of 0 K, with each one's Grüneisen parameter under an even pressure in brackets. At q = (1/2, 0, 0), which stands for 25.0% of the zone: 2 × 14 (−49), 2 × 28 (1.28), 2 × 32 (−1.61), 2 × 40 (2.11), 2 × 54 (1.86), 2 × 56 (−0.60), 2 × 60 (0.48), 2 × 74 (1.62), 2 × 75 (0.48), 2 × 133 (−1.31), 2 × 146 (3.20), 2 × 160 (1.20), 2 × 188 (−0.22), 2 × 194 (1.97), 2 × 203 (1.56), 2 × 243 (0.15), 2 × 263 (0.74), 2 × 269 (−0.14), 2 × 276 (0.77), 2 × 297 (1.18), 2 × 396 (0.60), 2 × 491 (0.80), 2 × 510 (0.64), 2 × 516 (0.47). At q = (1/2, 1/2, 0), which stands for 25.0% of the zone: 2 × 1 (−935), 2 × 30 (2.13), 2 × 35 (1.37), 2 × 43 (−1.91), 2 × 49 (2.49), 2 × 55 (−2.08), 2 × 61 (0.58), 2 × 72 (0.11), 2 × 84 (1.68), 2 × 140 (2.86), 2 × 146 (−1.73), 2 × 165 (1.68), 2 × 181 (1.10), 2 × 199 (0.88), 2 × 207 (1.63), 2 × 240 (0.14), 2 × 259 (0.82), 2 × 269 (0.04), 2 × 274 (0.66), 2 × 296 (1.11), 2 × 396 (0.63), 2 × 488 (0.62), 2 × 506 (0.71), 2 × 521 (0.50). At q = (1/2, 0, 1/2), which stands for 25.0% of the zone: 2 × 25 (1.10), 2 × 29 (−0.72), 2 × 35 (2.40), 2 × 38 (−3.68), 2 × 44 (4.21), 2 × 58 (0.15), 2 × 61 (0.36), 2 × 69 (2.06), 2 × 83 (−0.37), 2 × 141 (0.21), 2 × 154 (2.66), 2 × 166 (0.38), 2 × 187 (0.03), 2 × 196 (1.19), 2 × 208 (0.97), 2 × 242 (0.46), 2 × 257 (0.47), 2 × 270 (0.38), 2 × 272 (0.53), 2 × 296 (1.50), 2 × 396 (0.53), 2 × 493 (0.69), 2 × 503 (0.68), 2 × 528 (0.60). At q = (1/2, 1/2, 1/2), which stands for 25.0% of the zone: 2 × 21 (−0.64), 2 × 27 (1.38), 2 × 37 (−1.59), 2 × 41 (1.93), 2 × 46 (3.63), 2 × 56 (−1.96), 2 × 64 (1.85), 2 × 67 (1.59), 2 × 88 (−0.58), 2 × 149 (−0.57), 2 × 156 (1.27), 2 × 165 (2.50), 2 × 189 (−0.16), 2 × 196 (1.10), 2 × 211 (0.67), 2 × 242 (0.66), 2 × 256 (0.69), 2 × 268 (0.45), 2 × 270 (0.31), 2 × 294 (1.41), 2 × 395 (0.58), 2 × 500 (0.54), 2 × 504 (0.59), 2 × 522 (0.70).", "In DFT the crystal has no imaginary mode at the wavevectors that were calculated for these numbers, near the volume that zero-point motion gives it. It is stable throughout the zone in the learned potentials PET-OMAD, PET-MAD and PET-OMat, on structures that the potentials relaxed and DFT didn't. Left out are defects, melting and other changes of phase, and any anharmonicity beyond the modes' shift with strain.", "Its harmonic spectrum, by frozen waves, leaves it unsettled whether any mode is imaginary. The lowest came out at 6i cm⁻¹ at q = (1/2, 1/2, 0)."]}, "run_times": {"this_property": ["The learned potential PET-OMAD, relaxation, and quasi-harmonic phonons in supercells (16-atom unit cell): 2.7 min on 4 vCPUs (Intel Xeon).", "The learned potential PET-MAD, relaxation, and quasi-harmonic phonons in supercells (16-atom unit cell): 3.2 min on 4 vCPUs (Intel Xeon).", "The learned potential PET-OMat, relaxation, and quasi-harmonic phonons in supercells (16-atom unit cell): 2.8 min on 4 vCPUs (AMD EPYC).", "r²SCAN single point, 42 runs (16 atoms, 72 k-points): 13 to 50 s each on 4 vCPUs, summing to 20 min.", "r²SCAN single point, 372 runs (32 atoms): from 12 s (32 k-points) to 47 s (36 k-points) on 16 vCPUs, summing to 2.6 h.", "Together these used 43 vCPU-hours."]}}